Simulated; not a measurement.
{"formula": "LiCuZrSeS2", "space_group": "Cmcm", "property": "Bader charges", "method": {"name": "r²SCAN, with Bader's analysis of the density", "program": "our DFT code", "known_error": "In our tests on over 100 crystals, our DFT code's and VASP's mean charges of an element differed by 0.01 e in the median, and by about 0.3 e at most, in perchlorates, where our DFT code's match a calculation with all the electrons."}, "notes": ["A Bader charge is not an oxidation state: in a salt it's usually smaller, and in an alloy it also counts how the atoms share the space.", "Our own script averages the atoms' charges, and gives any maximum of the density on a bond between two like atoms of a non-metal or metalloid to those atoms.", "The remaining notes are on the crystal's structure and ground state.", "r²SCAN puts Cu's and Ag's filled d levels too high, so such a compound's gap is typically 0.6 to 1.1 eV too narrow, and can close."], "values": {"mean_charges_e": {"Li": 0.92, "Cu": 0.34, "Zr": 2.11, "Se": -1.04, "S": -1.16}, "mean_basin_volumes_Å3": {"Li": 4.3, "Cu": 12.7, "Zr": 12.7, "Se": 29.7, "S": 28.0}}, "structure": {"cell": {"a": 3.68, "b": 12.562, "c": 9.985}, "sites": [["Li", "4c", 0, 0.2232, 0.25], ["Cu", "4c", 0, 0.525, 0.25], ["Zr", "4a", 0, 0, 0], ["Se", "4c", 0, 0.8998, 0.25], ["S", "8f", 0, 0.3678, 0.5691]], "relaxed_in": "r²SCAN", "starting_structure": "a calculated one from the Open Quantum Materials Database"}, "ground_state": {"method": "r²SCAN", "program": "our DFT code", "energy_above_hull_meV_per_atom": 30, "magnetic_order": "none"}, "run_times": {"this_property": ["Our DFT code, r²SCAN single point with Bader charges (12 atoms, 160 k-points): 34 s on 4 vCPUs (Intel Xeon)."]}}